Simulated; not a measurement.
{"formula": "Ho(OH)3", "space_group": "P6_3/m", "property": "electric field gradients and quadrupole couplings", "method": {"name": "r²SCAN", "program": "our DFT code", "known_error": "In our tests on 74 crystals, 83 quadrupole couplings of various elements lay typically 10% from the measured ones, and within 25% four times in five, though small ones can be far off."}, "notes": ["The gradients are for atoms at rest. Vzz is the tensor's principal value of largest size. A coupling is the size of eQVzz/h, for the isotope's tabulated quadrupole moment Q (Stone, IAEA, INDC(NDS)-0833, 2021).", "Our tests had no ²H. Where water or a CH₃, NH₃ or NH₄ group turns, a measured coupling is an average, and can be far smaller.", "Any hyperfine field from the 4f moments of Ho is left out.", "The remaining notes are on the crystal's structure and ground state.", "Ho is calculated as trivalent, with its 4f electrons held in the core, so their moment and levels are left out. Its PAW file is pslibrary's, regenerated with an added f projector that was set by agreement with VASP.", "The gap in r²SCAN is usually too narrow, but the 4f levels that are left out, above all Pr's and Tb's, can really lie inside a wide gap, and make the real one narrower still."], "caution": "The crystal's structure or ground state is in some doubt; see the notes after the results.", "values": {"sites": {"Ho": {"Vzz_1e21_V_per_m2": null}, "O": {"Vzz_1e21_V_per_m2": 12.7, "asymmetry": 0.05, "Vzz_axis": "at right angles to c (towards a neighbouring H)", "isotope": "17O", "quadrupole_coupling_size_MHz": 7.86, "highest_NQR_line_MHz": 2.36}, "H": {"Vzz_1e21_V_per_m2": 4.5, "asymmetry": 0.01, "isotope": "2H", "quadrupole_coupling_size_MHz": 0.311, "highest_NQR_line_MHz": 0.234}}}, "structure": {"cell": {"a": 6.231, "c": 3.501}, "sites": [["Ho", "2c", "1/3", "2/3", 0.25], ["O", "6h", 0.396, 0.0842, 0.25], ["H", "6h", 0.2764, 0.1389, 0.25]], "relaxed_in": "r²SCAN", "starting_structure": "a measured one from the Crystallography Open Database"}, "ground_state": {"method": "r²SCAN", "program": "our DFT code", "energy_above_hull_meV_per_atom": 0, "magnetic_order_without_4f_moments": "none"}, "notes_on_the_results": {"notes": ["In 10²¹ V/m², Vzz comes out as −9.37 (asymmetry 0.00) at Ho. That isn't given as a value, since the 4f electrons are frozen as a round shell, which leaves out their own gradient.", "Among the atoms of O, Vzz lies along 3 different directions.", "By Löwdin's projections, O's p orbital along the axis of Vzz holds 1.47 electrons, and the two across it 1.79 each on average. These counts move charge from anions to cations, so they compare only between sites with like neighbours, and to about 0.03 electron. In our tests such counts followed large changes of a gradient, but not always those of about 10%.", "The remaining notes are on the crystal's structure and ground state.", "Learned potentials relaxed some other structures of this formula and put them higher, and DFT didn't calculate them, so one may still be lower."]}, "run_times": {"this_property": ["Our DFT code, r²SCAN single point with electric field gradients (14 atoms, 396 k-points): 11 s on 4 vCPUs (AMD EPYC).", "Our DFT code, r²SCAN single point (14 atoms, 396 k-points): 10 s on 4 vCPUs (AMD EPYC).", "Together these used 84 vCPU-seconds."]}}